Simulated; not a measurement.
{"material": "amorphous SiO₂/largely crystalline HfO₂ with an oxide layer of 75% Rb and 25% Ta", "family": "dipole layers between amorphous silica and largely crystalline hafnia", "design": {"dopant": "Ta", "codopant": "Rb", "share": 75}, "added_cations_1e14_per_cm2": {"Rb": 5.44, "Ta": 1.81}, "method": "Learned potentials made this structure. NEP89 quenched the two films, and PET-MAD relaxed them, and then, with every mass set to 25 u, melted the middle of the stack at 5000 K, held it at 3200 K for 4.5 ps, cooled it to 1400 K in 9 ps and then to 100 K, and relaxed it. r²SCAN at 500 eV (PAW, Γ point, dipole correction) then relaxed it for up to 12 steps, towards 0.12 eV/Å. Atoms tagged 0 stayed where the potentials put them, and those tagged 2 moved as one body. The undoped stacks' and crystalline oxides' values were calculated beforehand in the DFT code, with the same PAW files. A threshold shift is the vacuum step of a blank, which is the same stack with a layer of HfO₂, less this stack's.", "check_against_measurements": "This method missed its check: for six elements, differences between mean shifts were 0.32 V off, where 0.25 was allowed and predicting no change gives 0.44. That supports a large change's direction, and not its size. The other quantities are unchecked. No measured shift was compared for Rb.", "limits": "There is no silicon channel, gate metal or fixed charge, and the layer was put at the interface by hand. The potentials have no explicit long-range electrostatics. PET-MAD's energies favour large dipoles more than r²SCAN's do, so it probably exaggerates differences between layers. The slab's free faces can set its gap. The melt's height is fixed by an assumed volume for each oxide, which the added thickness mostly repeats.", "note": "This is one small glass. Its step scatters from glass to glass by 0.6 to 1.2 V, depending on the layer, so only the mean of many is a prediction. A state's shares are as the DFT code divides it among the atoms, and another division would give other shares.", "zero_of_the_shifts": "The blank only adds HfO₂ to HfO₂, which should shift nothing, yet its vacuum step lies 0.26 ± 0.05 V from that of the stack with no layer, for an unknown cause. So the zero of these shifts is unsure by about that much, and those from the blank were mostly more negative than the measured ones.", "threshold_shift_of_all_cells_V": {"mean": -1.514, "standard_error": 0.102, "cells": 122, "mean_from_the_stack_with_no_layer": -1.242}, "r2SCAN": {"vacuum_step_hafnia_less_silica_eV": -1.195, "slab_gap_eV": 3.369, "highest_filled_state_shares": {"Si": 0.04, "O": 0.94, "Hf": 0.0, "Rb": 0.02, "Ta": 0.0}, "lowest_empty_state_shares": {"Si": 0.01, "O": 0.33, "Hf": 0.06, "Rb": 0.01, "Ta": 0.6}, "threshold_shift_V": -0.201, "largest_force_left_eV_per_angstrom": 0.135, "dopants": {"Rb": {"effective_coordination_number": 5.5, "oxygen_bond_angstrom": 2.893, "share_of_its_oxygens_on_Si": 0.7, "share_of_its_oxygens_on_Hf": 0.37}, "Ta": {"effective_coordination_number": 5.64, "oxygen_bond_angstrom": 1.992, "share_of_its_oxygens_on_Si": 0.2, "share_of_its_oxygens_on_Hf": 0.7}}, "Si_O_Si_bridges": 43, "oxygens_on_one_Si": 10, "O_O_bonds": 0}, "structure_from_the_learned_potentials": {"cell_angstrom": [10.5, 10.5, 29.0], "elements": "Si O O Si O O O O O O O O O O Si O O O O Si O Si O Si O O O Si O O Si O Si Si O O O O O Si O O Si Si Si Si Si O O O O O O Si Si O O O Si Si Si Si O O O O O O Si Si O O O O Hf O O Hf Hf O O Hf O O O O O Hf Hf O O Hf Hf O O Hf O O O O O Hf O O O Hf Hf Hf O O Hf O O O Hf O O O O O O O O Hf O Hf Hf Hf Hf O O O O O O O O Hf Hf Hf Hf O O O O O O Rb Ta Rb Rb O O Rb Ta Rb O Rb O O", "tags": "1001111100110100100000001010110110011001000101000001100100111100111110012212212222211111122211212111212122211212122211221122112121112212122211111111111111111111", "positions_angstrom": [[5.657, 4.809, 9.576], [6.033, 1.217, 6.074], [3.886, 8.082, 8.39], [7.389, 1.534, 12.157], [3.897, 3.416, 13.408], [10.362, 9.012, 11.636], [0.282, 0.563, 8.827], [7.259, 5.13, 10.15], [4.447, 2.524, 7.801], [1.002, 2.716, 5.038], [6.32, 2.023, 13.291], [8.049, 2.767, 11.347], [8.086, 0.843, 7.76], [1.342, 7.839, 9.471], [3.244, 1.565, 8.331], [6.092, 9.52, 7.607], [6.609, 0.498, 11.223], [9.304, 9.105, 7.809], [6.905, 5.936, 5.803], [1.547, 9.244, 5.641], [5.449, 5.414, 8.053], [9.769, 4.477, 8.27], [0.288, 3.91, 7.17], [2.596, 6.413, 5.764], [8.665, 0.589, 12.694], [10.462, 9.365, 5.362], [8.772, 10.307, 10.14], [6.982, 0.121, 6.777], [0.5, 7.863, 15.254], [6.126, 3.181, 9.516], [2.14, 1.703, 5.652], [8.243, 8.08, 15.059], [4.568, 9.919, 14.565], [4.805, 9.402, 8.578], [7.857, 9.764, 5.708], [8.776, 3.246, 8.82], [4.151, 1.004, 14.446], [8.753, 5.523, 7.58], [1.642, 5.239, 5.166], [4.593, 2.039, 13.214], [5.622, 3.816, 5.902], [9.032, 7.354, 5.746], [8.516, 5.862, 6.016], [9.645, 10.487, 11.522], [4.952, 2.414, 6.25], [1.308, 0.741, 10.11], [9.152, 8.893, 6.174], [4.192, 6.049, 5.745], [2.104, 0.169, 5.1], [2.278, 7.878, 5.059], [9.487, 4.816, 5.155], [2.478, 1.815, 9.745], [2.079, 9.912, 10.637], [5.515, 5.344, 6.418], [2.284, 7.912, 8.142], [5.0, 9.436, 10.226], [2.138, 6.531, 7.319], [2.01, 1.713, 7.288], [9.252, 0.051, 8.609], [1.394, 8.449, 11.016], [9.629, 8.362, 15.921], [7.661, 3.529, 9.947], [3.814, 0.082, 8.168], [1.738, 9.137, 7.245], [10.399, 5.133, 9.553], [0.301, 1.137, 11.327], [4.542, 5.267, 10.543], [4.227, 1.112, 11.879], [5.189, 10.327, 11.581], [0.465, 4.179, 5.58], [3.65, 2.209, 5.303], [1.908, 7.391, 12.03], [7.341, 10.086, 23.896], [2.094, 3.075, 23.913], [7.203, 8.249, 19.827], [2.094, 10.079, 23.901], [4.537, 6.572, 23.962], [2.495, 8.416, 19.779], [5.966, 3.075, 22.422], [9.781, 3.078, 23.959], [7.341, 3.082, 23.889], [0.721, 10.08, 22.43], [9.783, 6.582, 23.953], [1.024, 6.57, 20.32], [8.662, 3.072, 20.201], [6.158, 1.376, 18.251], [3.5, 3.115, 20.192], [4.944, 3.112, 18.762], [7.546, 4.909, 19.83], [2.093, 6.582, 23.912], [4.537, 3.07, 23.957], [0.723, 3.081, 22.438], [2.399, 4.868, 19.818], [4.712, 8.372, 18.613], [10.106, 4.829, 22.144], [4.628, 10.322, 17.947], [2.13, 8.327, 21.95], [8.656, 9.726, 19.438], [6.284, 10.07, 20.264], [3.651, 1.669, 18.105], [7.378, 8.329, 21.945], [10.252, 6.446, 18.721], [10.104, 8.331, 22.138], [8.717, 6.741, 19.975], [2.133, 4.832, 21.957], [8.636, 8.33, 23.527], [3.385, 1.322, 23.535], [7.522, 1.243, 19.77], [3.477, 6.599, 19.744], [7.379, 4.837, 21.94], [2.362, 1.39, 19.802], [4.536, 10.072, 23.96], [0.966, 4.785, 18.358], [9.782, 10.08, 23.952], [8.632, 1.33, 23.524], [7.376, 1.33, 21.938], [0.961, 3.098, 20.341], [6.149, 6.517, 20.335], [10.105, 1.333, 22.14], [4.85, 1.323, 22.138], [3.502, 10.203, 19.857], [5.51, 6.441, 16.146], [4.855, 4.826, 22.147], [3.385, 8.322, 23.535], [8.979, 1.454, 18.289], [2.245, 8.337, 16.218], [8.633, 4.829, 23.527], [10.314, 10.278, 18.452], [5.967, 10.076, 22.427], [9.246, 7.295, 17.126], [6.229, 3.033, 20.302], [6.858, 7.277, 18.024], [2.129, 1.334, 21.95], [4.853, 8.323, 22.144], [8.023, 5.178, 15.576], [7.343, 6.581, 23.906], [0.947, 1.514, 18.308], [0.724, 6.58, 22.435], [5.972, 6.576, 22.432], [3.388, 4.823, 23.54], [10.105, 3.119, 18.847], [2.77, 9.874, 17.274], [0.974, 10.123, 20.212], [8.992, 4.786, 18.358], [0.94, 8.262, 18.303], [9.828, 9.846, 16.51], [6.16, 4.782, 18.327], [8.709, 7.294, 9.76], [7.397, 6.699, 16.201], [2.086, 4.497, 10.934], [4.348, 6.305, 13.021], [5.371, 9.903, 16.006], [5.261, 9.54, 13.058], [2.493, 2.964, 15.832], [4.825, 6.459, 18.048], [7.699, 1.221, 15.733], [3.745, 4.678, 18.174], [9.984, 6.332, 13.087], [3.188, 6.881, 17.036], [3.344, 8.87, 14.673]]}, "structure_after_r2SCAN": {"cell_angstrom": [10.5, 10.5, 29.0], "elements": "Si O O Si O O O O O O O O O O Si O O O O Si O Si O Si O O O Si O O Si O Si Si O O O O O Si O O Si Si Si Si Si O O O O O O Si Si O O O Si Si Si Si O O O O O O Si Si O O O O Hf O O Hf Hf O O Hf O O O O O Hf Hf O O Hf Hf O O Hf O O O O O Hf O O O Hf Hf Hf O O Hf O O O Hf O O O O O O O O Hf O Hf Hf Hf Hf O O O O O O O O Hf Hf Hf Hf O O O O O O Rb Ta Rb Rb O O Rb Ta Rb O Rb O O", "tags": "1001111100110100100000001010110110011001000101000001100100111100111110012212212222211111122211212111212122211212122211221122112121112212122211111111111111111111", "positions_angstrom": [[5.767, 4.909, 9.589], [6.033, 1.217, 6.074], [3.886, 8.082, 8.39], [7.438, 1.572, 12.046], [3.896, 3.395, 13.227], [10.421, 9.006, 11.648], [0.277, 0.596, 8.816], [7.387, 5.155, 10.084], [4.447, 2.524, 7.801], [1.002, 2.716, 5.038], [6.363, 2.085, 13.144], [8.168, 2.795, 11.281], [8.086, 0.843, 7.76], [1.321, 7.83, 9.449], [3.244, 1.565, 8.331], [6.092, 9.52, 7.607], [6.646, 0.594, 11.06], [9.304, 9.105, 7.809], [6.905, 5.936, 5.803], [1.547, 9.244, 5.641], [5.449, 5.414, 8.053], [9.769, 4.477, 8.27], [0.288, 3.91, 7.17], [2.596, 6.413, 5.764], [8.657, 0.579, 12.628], [10.462, 9.365, 5.362], [8.813, 10.269, 10.129], [6.982, 0.121, 6.777], [0.825, 7.311, 14.728], [6.129, 3.252, 9.572], [2.14, 1.703, 5.652], [8.559, 7.363, 14.409], [4.637, 9.896, 14.398], [4.805, 9.402, 8.578], [7.857, 9.764, 5.708], [8.768, 3.226, 8.738], [4.319, 1.009, 14.356], [8.753, 5.523, 7.58], [1.642, 5.239, 5.166], [4.653, 2.044, 13.092], [5.622, 3.816, 5.902], [9.032, 7.354, 5.746], [8.516, 5.862, 6.016], [9.682, 10.458, 11.507], [4.952, 2.414, 6.25], [1.318, 0.744, 10.093], [9.152, 8.893, 6.174], [4.192, 6.049, 5.745], [2.104, 0.169, 5.1], [2.278, 7.878, 5.059], [9.487, 4.816, 5.155], [2.479, 1.831, 9.738], [2.096, 9.907, 10.58], [5.515, 5.344, 6.418], [2.284, 7.912, 8.142], [5.068, 9.408, 10.189], [2.138, 6.531, 7.319], [2.01, 1.713, 7.288], [9.261, 0.054, 8.598], [1.426, 8.442, 11.0], [9.901, 7.766, 15.292], [7.704, 3.541, 9.899], [3.814, 0.082, 8.168], [1.738, 9.137, 7.245], [10.372, 5.088, 9.589], [0.325, 1.122, 11.33], [4.753, 5.508, 10.581], [4.27, 1.097, 11.778], [5.272, 10.352, 11.483], [0.465, 4.179, 5.58], [3.65, 2.209, 5.303], [2.013, 7.358, 11.938], [7.49, 9.594, 23.311], [2.242, 2.583, 23.328], [7.34, 7.687, 19.185], [2.242, 9.587, 23.316], [4.686, 6.08, 23.377], [2.543, 8.006, 19.2], [6.115, 2.583, 21.837], [9.93, 2.586, 23.374], [7.49, 2.59, 23.304], [0.87, 9.588, 21.844], [9.931, 6.09, 23.368], [1.242, 6.109, 19.741], [8.843, 2.585, 19.611], [6.394, 0.935, 17.746], [3.638, 2.657, 19.605], [5.096, 2.581, 18.212], [7.718, 4.418, 19.204], [2.242, 6.09, 23.327], [4.686, 2.578, 23.372], [0.872, 2.589, 21.853], [2.643, 4.484, 19.232], [5.537, 7.807, 17.973], [10.255, 4.337, 21.559], [5.003, 9.785, 17.792], [2.278, 7.835, 21.365], [8.772, 9.175, 18.793], [6.405, 9.61, 19.627], [3.858, 1.046, 17.65], [7.526, 7.837, 21.36], [10.414, 5.938, 18.182], [10.253, 7.839, 21.553], [8.916, 6.22, 19.465], [2.281, 4.34, 21.372], [8.784, 7.838, 22.942], [3.534, 0.83, 22.95], [7.729, 0.776, 19.224], [3.653, 6.287, 18.929], [7.528, 4.345, 21.356], [2.53, 0.877, 19.241], [4.685, 9.58, 23.375], [1.199, 4.306, 17.821], [9.931, 9.588, 23.368], [8.781, 0.838, 22.939], [7.525, 0.838, 21.353], [1.126, 2.56, 19.764], [6.284, 5.943, 19.728], [10.254, 0.841, 21.555], [4.998, 0.831, 21.553], [3.716, 9.681, 19.558], [5.918, 5.832, 15.523], [5.004, 4.334, 21.562], [3.534, 7.83, 22.95], [9.175, 0.938, 17.749], [2.464, 7.854, 15.822], [8.782, 4.337, 22.942], [10.435, 9.758, 17.836], [6.116, 9.584, 21.842], [9.551, 6.673, 16.486], [6.392, 2.558, 19.742], [7.312, 6.33, 17.487], [2.278, 0.842, 21.365], [5.002, 7.831, 21.559], [8.423, 4.436, 14.902], [7.492, 6.089, 23.321], [1.137, 0.975, 17.697], [0.872, 6.088, 21.85], [6.121, 6.084, 21.847], [3.537, 4.331, 22.955], [10.315, 2.604, 18.28], [3.109, 8.96, 17.334], [1.088, 9.632, 19.609], [9.215, 4.268, 17.778], [1.019, 7.74, 17.689], [9.962, 9.262, 15.906], [6.366, 4.128, 17.671], [8.744, 7.357, 9.797], [7.815, 5.939, 15.59], [2.332, 4.661, 10.517], [4.406, 6.291, 13.044], [5.494, 9.641, 15.747], [5.388, 9.552, 12.928], [2.46, 2.923, 15.478], [5.196, 5.896, 17.389], [7.812, 0.845, 15.335], [3.978, 4.223, 17.619], [10.103, 5.512, 12.492], [3.652, 6.415, 16.226], [3.308, 8.979, 14.446]]}, "run_times": ["melt and quench of 2 cells with the learned potential PET-MAD, 64 runs (160 atoms): 2,483 to 6,581 s each on 4 vCPUs (AMD EPYC, Intel Xeon).", "r²SCAN relaxation, 122 runs (160 atoms): 119 to 1,539 s each on 16 vCPUs (AMD EPYC, Intel Xeon).", "HSE06 single point, 3 runs (160 atoms): 380 to 467 s each on 16 vCPUs (AMD EPYC)."]}